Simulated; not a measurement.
{"material": "amorphous SiO₂/largely crystalline HfO₂ with an oxide layer of 75% La and 25% B", "family": "dipole layers between amorphous silica and largely crystalline hafnia", "design": {"dopant": "B", "codopant": "La", "share": 75}, "added_cations_1e14_per_cm2": {"B": 1.81, "La": 5.44}, "method": "Learned potentials made this structure. NEP89 quenched the two films, and PET-MAD relaxed them, and then, with every mass set to 25 u, melted the middle of the stack at 5000 K, held it at 3200 K for 4.5 ps, cooled it to 1400 K in 9 ps and then to 100 K, and relaxed it. r²SCAN at 500 eV (PAW, Γ point, dipole correction) then relaxed it for up to 12 steps, towards 0.12 eV/Å. Atoms tagged 0 stayed where the potentials put them, and those tagged 2 moved as one body. The undoped stacks' and crystalline oxides' values were calculated beforehand in the DFT code, with the same PAW files. A threshold shift is the vacuum step of a blank, which is the same stack with a layer of HfO₂, less this stack's.", "check_against_measurements": "This method missed its check: for six elements, differences between mean shifts were 0.32 V off, where 0.25 was allowed and predicting no change gives 0.44. That supports a large change's direction, and not its size. The other quantities are unchecked.", "limits": "There is no silicon channel, gate metal or fixed charge, and the layer was put at the interface by hand. The potentials have no explicit long-range electrostatics. PET-MAD's energies favour large dipoles more than r²SCAN's do, so it probably exaggerates differences between layers. The slab's free faces can set its gap. The melt's height is fixed by an assumed volume for each oxide, which the added thickness mostly repeats.", "note": "This is one small glass. Its step scatters from glass to glass by 0.6 to 1.2 V, depending on the layer, so only the mean of many is a prediction. A state's shares are as the DFT code divides it among the atoms, and another division would give other shares.", "zero_of_the_shifts": "The blank only adds HfO₂ to HfO₂, which should shift nothing, yet its vacuum step lies 0.26 ± 0.05 V from that of the stack with no layer, for an unknown cause. So the zero of these shifts is unsure by about that much, and those from the blank were mostly more negative than the measured ones.", "threshold_shift_of_all_cells_V": {"mean": -0.609, "standard_error": 0.068, "cells": 127, "mean_from_the_stack_with_no_layer": -0.345}, "r2SCAN": {"vacuum_step_hafnia_less_silica_eV": -1.08, "slab_gap_eV": 4.328, "highest_filled_state_shares": {"O": 0.93, "Si": 0.01, "Hf": 0.02, "La": 0.04, "B": 0.0}, "lowest_empty_state_shares": {"O": 0.51, "Si": 0.02, "Hf": 0.33, "La": 0.14, "B": 0.01}, "threshold_shift_V": -0.564, "largest_force_left_eV_per_angstrom": 0.047, "dopants": {"B": {"effective_coordination_number": 2.98, "oxygen_bond_angstrom": 1.377, "share_of_its_oxygens_on_Si": 0.0, "share_of_its_oxygens_on_Hf": 0.5}, "La": {"effective_coordination_number": 5.79, "oxygen_bond_angstrom": 2.436, "share_of_its_oxygens_on_Si": 0.26, "share_of_its_oxygens_on_Hf": 0.67}}, "Si_O_Si_bridges": 44, "oxygens_on_one_Si": 8, "O_O_bonds": 0}, "structure_from_the_learned_potentials": {"cell_angstrom": [10.5, 10.5, 29.0], "elements": "O Si Si O O Si Si O O Si O O Si O O O O O Si O O O O O O O O O Si O O Si O O O Si Si O O O Si O O O Si O O Si O O Si Si Si O Si O O O O Si O O Si Si Si O Si Si O O O O O O Hf O Hf Hf O O O O Hf Hf O Hf O O O O O O Hf Hf O O Hf Hf O O Hf O O Hf Hf O O O O Hf Hf O O Hf O O Hf O O O O O Hf O O Hf O Hf O Hf O O O O Hf O O O Hf O O O O Hf La B La O O O B O O La O O O O La La La O O O", "tags": "01110100000101101000111101010101000000001111011110100011100101011101100111221122212122111222121122112212222111121121112212121211122222121122112111111111111111111111", "positions_angstrom": [[0.079, 10.281, 7.53], [6.168, 5.671, 15.896], [6.794, 5.666, 10.577], [1.243, 3.585, 9.708], [1.404, 2.57, 7.326], [6.62, 3.222, 8.943], [5.028, 10.358, 6.894], [2.867, 2.865, 5.216], [10.083, 4.404, 7.55], [9.795, 4.608, 5.938], [2.537, 8.238, 8.298], [7.8, 2.717, 9.968], [1.362, 2.436, 5.705], [6.06, 2.496, 11.903], [4.583, 0.429, 10.901], [9.0, 10.304, 5.371], [7.578, 6.926, 9.933], [5.268, 10.115, 8.474], [1.043, 3.939, 8.126], [8.203, 4.44, 5.587], [8.768, 9.092, 9.036], [5.507, 6.243, 11.379], [1.535, 1.322, 11.16], [1.219, 9.652, 9.574], [4.459, 1.349, 6.591], [8.79, 8.349, 11.661], [0.972, 0.906, 5.314], [4.411, 8.288, 10.159], [0.024, 10.211, 5.893], [1.127, 3.565, 12.361], [4.045, 9.175, 6.361], [4.829, 2.046, 10.891], [6.815, 3.069, 7.37], [0.403, 8.743, 5.371], [2.076, 5.134, 7.731], [9.358, 0.05, 8.582], [3.682, 5.298, 7.953], [0.218, 3.483, 5.178], [10.279, 6.094, 5.489], [7.656, 1.917, 5.252], [4.1, 6.767, 10.673], [0.009, 7.209, 13.181], [4.689, 6.343, 15.963], [3.486, 2.915, 11.192], [0.621, 7.326, 6.112], [3.828, 5.649, 9.522], [7.603, 4.71, 11.616], [5.183, 9.687, 10.027], [6.688, 9.414, 10.605], [2.228, 7.192, 5.901], [0.634, 0.095, 10.714], [4.264, 2.882, 6.062], [7.805, 0.562, 6.116], [8.265, 0.832, 7.661], [7.599, 3.058, 11.571], [5.301, 2.395, 9.382], [6.403, 4.794, 9.271], [6.435, 10.212, 6.112], [4.238, 3.925, 7.32], [10.44, 8.022, 11.816], [4.31, 6.599, 7.2], [0.468, 7.423, 10.354], [3.308, 7.849, 6.91], [1.852, 2.919, 11.074], [1.044, 8.14, 8.956], [9.805, 0.742, 9.978], [7.058, 3.302, 5.799], [7.938, 8.454, 10.265], [2.974, 6.799, 11.774], [5.545, 3.432, 5.183], [0.199, 7.421, 7.696], [8.726, 2.495, 12.57], [9.955, 0.328, 20.137], [2.307, 5.131, 14.768], [4.221, 3.807, 22.296], [0.339, 3.81, 23.771], [5.921, 9.014, 19.653], [3.215, 3.716, 18.443], [5.636, 5.562, 21.813], [3.107, 5.557, 22.008], [2.781, 0.306, 23.819], [2.013, 5.213, 17.119], [6.884, 2.056, 23.397], [0.25, 5.592, 19.654], [8.358, 5.558, 22.009], [6.885, 9.056, 23.397], [2.159, 8.412, 15.185], [2.132, 1.827, 18.847], [7.126, 0.365, 20.0], [8.03, 7.306, 23.82], [5.59, 3.81, 23.769], [5.634, 2.06, 21.811], [10.392, 2.773, 13.684], [1.636, 9.055, 23.398], [1.592, 4.087, 19.589], [1.557, 7.087, 19.421], [1.635, 5.556, 23.399], [4.222, 7.307, 22.298], [9.774, 9.112, 18.16], [4.623, 2.117, 18.131], [1.635, 2.056, 23.397], [0.34, 0.31, 23.77], [9.894, 4.005, 15.113], [9.473, 3.807, 22.297], [9.472, 7.309, 22.297], [0.339, 7.312, 23.773], [0.385, 2.061, 21.813], [4.401, 5.359, 18.368], [9.635, 3.834, 20.154], [8.414, 7.487, 17.959], [5.811, 5.589, 19.718], [3.108, 9.056, 22.009], [9.751, 1.929, 18.083], [8.482, 0.298, 18.515], [8.031, 0.306, 23.819], [2.021, 9.491, 18.67], [3.417, 0.322, 18.417], [4.452, 3.66, 20.206], [2.78, 7.304, 23.821], [3.107, 2.059, 22.008], [6.926, 3.89, 19.391], [8.357, 9.058, 22.009], [2.274, 10.364, 14.844], [2.781, 3.806, 23.822], [4.554, 7.379, 20.145], [9.471, 0.308, 22.295], [4.528, 0.336, 20.158], [5.961, 2.11, 19.666], [3.189, 0.54, 16.403], [4.22, 0.308, 22.296], [5.589, 0.311, 23.769], [0.386, 5.562, 21.814], [8.358, 2.058, 22.007], [5.589, 7.31, 23.772], [0.488, 8.853, 19.711], [0.386, 9.06, 21.813], [0.468, 9.593, 12.0], [6.82, 6.322, 14.551], [6.886, 5.556, 23.398], [5.636, 9.06, 21.814], [7.278, 9.211, 18.01], [4.683, 9.222, 18.089], [8.031, 3.806, 23.821], [0.387, 2.261, 19.693], [8.336, 3.762, 17.404], [2.588, 4.608, 15.992], [7.633, 8.313, 14.139], [9.604, 7.316, 20.148], [7.139, 1.679, 17.719], [5.298, 8.677, 13.592], [5.197, 9.972, 14.021], [9.733, 5.79, 17.896], [7.025, 7.214, 19.571], [3.678, 6.929, 13.905], [6.26, 0.042, 14.666], [3.331, 3.49, 16.296], [6.328, 4.026, 15.872], [3.985, 0.177, 13.881], [3.296, 7.356, 17.846], [5.264, 1.948, 15.826], [0.192, 6.252, 15.365], [7.036, 6.021, 17.266], [8.88, 7.7, 15.951], [0.804, 1.157, 14.38]]}, "structure_after_r2SCAN": {"cell_angstrom": [10.5, 10.5, 29.0], "elements": "O Si Si O O Si Si O O Si O O Si O O O O O Si O O O O O O O O O Si O O Si O O O Si Si O O O Si O O O Si O O Si O O Si Si Si O Si O O O O Si O O Si Si Si O Si Si O O O O O O Hf O Hf Hf O O O O Hf Hf O Hf O O O O O O Hf Hf O O Hf Hf O O Hf O O Hf Hf O O O O Hf Hf O O Hf O O Hf O O O O O Hf O O Hf O Hf O Hf O O O O Hf O O O Hf O O O O Hf La B La O O O B O O La O O O O La La La O O O", "tags": "01110100000101101000111101010101000000001111011110100011100101011101100111221122212122111222121122112212222111121121112212121211122222121122112111111111111111111111", "positions_angstrom": [[0.079, 10.281, 7.53], [6.132, 5.996, 15.663], [6.767, 5.686, 10.59], [1.228, 3.6, 9.7], [1.404, 2.57, 7.326], [6.608, 3.247, 8.941], [5.028, 10.358, 6.894], [2.867, 2.865, 5.216], [10.083, 4.404, 7.55], [9.795, 4.608, 5.938], [2.537, 8.238, 8.298], [7.778, 2.727, 9.967], [1.362, 2.436, 5.705], [6.024, 2.511, 11.896], [4.569, 0.444, 10.868], [9.0, 10.304, 5.371], [7.565, 6.954, 9.984], [5.268, 10.115, 8.474], [1.043, 3.939, 8.126], [8.203, 4.44, 5.587], [8.758, 9.086, 8.997], [5.456, 6.246, 11.369], [1.543, 1.355, 11.129], [1.234, 9.679, 9.549], [4.459, 1.349, 6.591], [8.836, 8.453, 11.622], [0.972, 0.906, 5.314], [4.465, 8.283, 10.096], [0.024, 10.211, 5.893], [1.108, 3.618, 12.325], [4.045, 9.175, 6.361], [4.803, 2.062, 10.875], [6.815, 3.069, 7.37], [0.403, 8.743, 5.371], [2.076, 5.134, 7.731], [9.358, 0.05, 8.582], [3.682, 5.298, 7.953], [0.218, 3.483, 5.178], [10.279, 6.094, 5.489], [7.656, 1.917, 5.252], [4.084, 6.787, 10.614], [0.086, 7.223, 13.076], [4.627, 6.594, 15.783], [3.475, 2.942, 11.192], [0.621, 7.326, 6.112], [3.836, 5.626, 9.511], [7.565, 4.72, 11.622], [5.198, 9.701, 10.024], [6.711, 9.464, 10.598], [2.228, 7.192, 5.901], [0.656, 0.122, 10.693], [4.264, 2.882, 6.062], [7.805, 0.562, 6.116], [8.265, 0.832, 7.661], [7.556, 3.074, 11.564], [5.282, 2.431, 9.373], [6.416, 4.824, 9.261], [6.435, 10.212, 6.112], [4.238, 3.925, 7.32], [10.474, 8.069, 11.759], [4.31, 6.599, 7.2], [0.443, 7.454, 10.301], [3.308, 7.849, 6.91], [1.846, 2.953, 11.064], [1.042, 8.165, 8.935], [9.8, 0.736, 9.98], [7.058, 3.302, 5.799], [7.945, 8.485, 10.254], [2.908, 6.888, 11.648], [5.545, 3.432, 5.183], [0.199, 7.421, 7.696], [8.667, 2.516, 12.578], [9.934, 0.686, 19.877], [2.291, 5.431, 14.542], [4.218, 4.176, 22.034], [0.336, 4.179, 23.508], [5.896, 9.374, 19.39], [3.197, 4.064, 18.206], [5.634, 5.931, 21.551], [3.104, 5.926, 21.746], [2.778, 0.675, 23.556], [2.0, 5.527, 16.886], [6.882, 2.425, 23.134], [0.232, 5.946, 19.406], [8.356, 5.926, 21.746], [6.883, 9.424, 23.134], [2.259, 8.703, 15.087], [2.122, 2.19, 18.619], [7.124, 0.731, 19.742], [8.028, 7.674, 23.558], [5.587, 4.179, 23.506], [5.631, 2.429, 21.549], [10.324, 2.927, 13.641], [1.633, 9.423, 23.136], [1.566, 4.444, 19.336], [1.514, 7.452, 19.145], [1.633, 5.925, 23.136], [4.22, 7.676, 22.035], [9.754, 9.466, 17.895], [4.608, 2.462, 17.891], [1.633, 2.425, 23.134], [0.337, 0.679, 23.507], [9.841, 4.209, 15.025], [9.47, 4.176, 22.034], [9.469, 7.677, 22.034], [0.336, 7.68, 23.51], [0.382, 2.43, 21.55], [4.364, 5.719, 18.154], [9.615, 4.195, 19.889], [8.39, 7.834, 17.722], [5.791, 5.944, 19.466], [3.105, 9.425, 21.746], [9.742, 2.274, 17.823], [8.465, 0.65, 18.254], [8.028, 0.674, 23.557], [1.999, 9.863, 18.442], [3.396, 0.683, 18.183], [4.437, 4.009, 19.952], [2.778, 7.673, 23.559], [3.104, 2.428, 21.745], [6.899, 4.243, 19.139], [8.355, 9.426, 21.746], [2.266, 10.634, 14.682], [2.779, 4.175, 23.56], [4.538, 7.754, 19.886], [9.468, 0.677, 22.033], [4.524, 0.695, 19.906], [5.948, 2.464, 19.415], [3.176, 0.906, 16.181], [4.218, 0.676, 22.033], [5.586, 0.68, 23.507], [0.384, 5.93, 21.552], [8.355, 2.427, 21.744], [5.586, 7.679, 23.51], [0.458, 9.219, 19.45], [0.383, 9.429, 21.55], [0.532, 9.622, 11.979], [6.676, 6.711, 14.307], [6.883, 5.925, 23.136], [5.633, 9.429, 21.551], [7.259, 9.56, 17.759], [4.67, 9.592, 17.824], [8.029, 4.175, 23.558], [0.368, 2.622, 19.433], [8.316, 4.093, 17.158], [2.59, 4.924, 15.76], [7.568, 8.713, 13.968], [9.576, 7.677, 19.887], [7.114, 2.012, 17.433], [5.217, 9.037, 13.32], [5.134, 10.316, 13.778], [9.7, 6.131, 17.65], [6.996, 7.568, 19.311], [3.716, 7.206, 13.732], [6.224, 0.35, 14.423], [3.336, 3.814, 16.06], [6.327, 4.36, 15.6], [3.938, 0.545, 13.676], [3.266, 7.72, 17.604], [5.256, 2.28, 15.594], [0.174, 6.474, 15.254], [7.01, 6.364, 17.012], [8.848, 8.025, 15.719], [0.67, 1.299, 14.324]]}, "run_times": ["melt and quench of 2 cells with the learned potential PET-MAD, 64 runs (164 atoms): 2,073 to 5,187 s each on 4 vCPUs (AMD EPYC, Intel Xeon).", "r²SCAN relaxation, 127 runs (164 atoms): 141 to 1,256 s each on 16 vCPUs (AMD EPYC, Intel Xeon).", "HSE06 single point, 4 runs (164 atoms): 614 to 1,033 s each on 16 vCPUs (Intel Xeon)."]}